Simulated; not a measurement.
{"formula": "Ba2Pd4AuBi3", "space_group": "P-4m2", "property": "plasma frequency and Fermi velocity", "method": {"name": "r²SCAN+rVV10", "program": "The DFT code and BoltzTraP2 26.3.1", "known_error": "In our tests on 28 metals, its plasma frequencies missed the measured ones by 13% in the median and were mostly too high, most of all in the magnets Fe and FeSn, at 1.7 and 2.6 times the measured."}, "notes": ["BoltzTraP2 interpolated the bands from 216 irreducible k-points. The sums over the Fermi surface are at 300 K, without spin–orbit coupling. The plasma frequency is Drude's, unscreened. All electrons are taken to have one mean free path λ, which isn't calculated. Correlations that make electrons heavier are left out."], "values": {"plasma_frequency_eV": 3.87, "rms_fermi_velocity_1e5_m_per_s": 5.52, "resistivity_times_mean_free_path_1e-16_ohm_m2": 19.0, "lowest_plasma_frequency_eV": 2.6, "highest_plasma_frequency_eV": 4.36, "resistivity_times_mean_free_path_along_best_axis_1e-16_ohm_m2": 14.9, "resistivity_times_mean_free_path_along_worst_axis_1e-16_ohm_m2": 41.2}, "structure": {"cell": {"a": 4.838, "c": 10.685}, "sites": [["Ba", "2g", 0, 0.5, 0.254], ["Pd", "1a", 0, 0, 0], ["Pd", "1b", 0.5, 0.5, 0], ["Pd", "2g", 0, 0.5, 0.6202], ["Au", "1c", 0.5, 0.5, 0.5], ["Bi", "1d", 0, 0, 0.5], ["Bi", "2g", 0, 0.5, 0.8754]], "relaxed_in": "r²SCAN+rVV10", "starting_structure": "a calculated one from the Alexandria database"}, "ground_state": {"method": "r²SCAN+rVV10", "program": "dft", "energy_above_hull_meV_per_atom": 28, "magnetic_order": "none"}, "notes_on_the_results": {"notes": ["The plasma frequency is 4.36 eV in the ab plane and 2.60 along c, with a root mean square of 3.87. On their own k-mesh, these sums have 0.47 states per eV and atom at the Fermi level.", "The resistivity times λ is 14.9 × 10⁻¹⁶ Ω m² in the ab plane and 41.2 along c, with a harmonic mean of 19.0."]}, "run_times": {"this_property": ["r²SCAN+rVV10 single point with band energies, 5 runs (10 atoms, 192 k-points): from 14 s (bands at 40 k-points) to 42 s (bands at 320 k-points) on 16 vCPUs (AMD EPYC), summing to 2.1 min.", "BoltzTraP2, band interpolation and Boltzmann transport, 3 runs (10 atoms, 6 bands): from 3 s (40 irreducible k-points) to 4 s (216 irreducible k-points) on 4 vCPUs (AMD EPYC), summing to 10 s.", "Together these used 34 vCPU-minutes."]}}